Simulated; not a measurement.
{"formula": "La2NiAgZn", "space_group": "P2_1/m", "property": "plasma frequency and Fermi velocity", "method": {"name": "r²SCAN", "program": "The DFT code and BoltzTraP2 26.3.1", "known_error": "In our tests on 28 metals, its plasma frequencies missed the measured ones by 13% in the median and were mostly too high, most of all in the magnets Fe and FeSn, at 1.7 and 2.6 times the measured."}, "notes": ["BoltzTraP2 interpolated the bands from 1776 irreducible k-points. The sums over the Fermi surface are at 300 K, without spin–orbit coupling. The plasma frequency is Drude's, unscreened. All electrons are taken to have one mean free path λ, which isn't calculated. Correlations that make electrons heavier are left out."], "values": {"plasma_frequency_eV": 2.85, "rms_fermi_velocity_1e5_m_per_s": 2.91, "resistivity_times_mean_free_path_1e-16_ohm_m2": 19.1, "lowest_plasma_frequency_eV": 2.19, "highest_plasma_frequency_eV": 3.39, "resistivity_times_mean_free_path_along_best_axis_1e-16_ohm_m2": 13.7, "resistivity_times_mean_free_path_along_worst_axis_1e-16_ohm_m2": 29.4}, "structure": {"cell": {"a": 7.345, "b": 4.561, "c": 7.598, "beta": 112.29}, "sites": [["La", "2e", 0.134, 0.25, 0.3463], ["La", "2e", 0.2845, 0.25, 0.957], ["Ni", "2e", 0.9081, 0.25, 0.9294], ["Ag", "2e", 0.6513, 0.25, 0.3527], ["Zn", "2e", 0.5668, 0.25, 0.6887]], "relaxed_in": "r²SCAN", "starting_structure": "a calculated one from the Alexandria database"}, "ground_state": {"method": "r²SCAN", "program": "dft", "energy_above_hull_meV_per_atom": 4, "magnetic_order": "none"}, "notes_on_the_results": {"notes": ["The plasma frequency is 3.39 eV along b, 2.84 at 12° from [10−1] and 2.19 at 10° from [101], with a root mean square of 2.85. On their own k-mesh, these sums have 0.87 states per eV and atom at the Fermi level.", "The resistivity times λ is 13.7 × 10⁻¹⁶ Ω m² along b, 20.0 at 10° from [10−1] and 29.4 at 8° from [101], with a harmonic mean of 19.1."]}, "run_times": {"this_property": ["r²SCAN single point with band energies, 8 runs (10 atoms, 210 k-points): from 14 s (bands at 250 k-points) to 36 s (bands at 888 k-points) on 16 vCPUs (AMD EPYC), summing to 3.5 min.", "BoltzTraP2, band interpolation and Boltzmann transport, 4 runs (10 atoms, 7 bands): from 2 s (250 irreducible k-points) to 14 s (1,776 irreducible k-points) on 4 vCPUs (AMD EPYC), summing to 22 s.", "Together these used 58 vCPU-minutes."]}}